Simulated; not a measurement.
{"formula": "Tm3Os", "space_group": "Pnma", "property": "relaxed structure and formation energy", "method": {"name": "r²SCAN", "program": "our DFT code", "known_error": "On compounds of trivalent lanthanides with 4f in the core in our tests, it missed measured volumes by 1.5% and five formation enthalpies by 0.1 eV per atom on average. Its competing phases and elements may have used one too. Put on one zero, their energies agreed within 0.13 meV per atom in nine of ten, but about one magnetic run in fifty ended in another state."}, "notes": ["A learned potential took the relaxation's first steps, and DFT finished it. No distortion of lower symmetry was looked for, except any that an order of spins or orbitals brings, so the crystal may be unstable against one.", "The values with spin–orbit coupling rest on a further run, with no atom moved. All the others leave it out. In our tests on six compounds, our DFT code and VASP differed by 0.01 eV per atom on average in the coupling's effect on the formation energy. The coupling's change in the states at the Fermi level is from a coarse mesh of k-points, which in our tests left it up to 0.06 per eV per atom off.", "The hull is built from a list of measured and predicted phases of these elements, in the same method. Most of those were relaxed by a learned potential and then loosely by DFT, which in a few left the potential's cell as it was.", "The states at the Fermi level are averaged over about 0.1 eV.", "A label such as Tm1 counts that element's sites, in the structure's order.", "Our list of phases has no other structure of this formula, so none was compared.", "Tm is calculated as trivalent, with its 4f electrons held in the core, so their moment and levels are left out. Its PAW file is pslibrary's, regenerated with an added f projector that was set by agreement with VASP.", "Its values with spin–orbit coupling are our DFT code's without it, plus the changes that VASP finds in r²SCAN, since our DFT code can't add it with our PAW files that hold 4f electrons in the core."], "values": {"formation_energy_eV_per_atom": -0.337, "energy_above_hull_meV_per_atom": 0, "band_gap_eV": 0.0, "states_at_fermi_level_per_eV_per_atom": null, "unenhanced_sommerfeld_coefficient_mJ_per_K2_per_mol_of_atoms": null, "density_g_per_cm3": 11.58, "volume_Å3_per_atom": 24.98, "magnetic_order_without_4f_moments": null, "formation_energy_with_spin_orbit_eV_per_atom": -0.35, "band_gap_with_spin_orbit_eV": 0.0, "states_at_fermi_level_with_spin_orbit_per_eV_per_atom": null, "dimensions_of_bonding": 3, "is_polar": false, "nearest_neighbours_Å": {"Tm–Os": 2.69}, "neighbours": {"Tm1": "2 Os at 2.69 and 2.79 Å (136° apart) and 8 Tm at 3.42 to 3.64 Å", "Tm2": "3 Os (1 at 2.81, 1 at 2.91 and 1 at 3.07 Å) and 8 Tm at 3.32 to 3.64 Å", "Os": "8 Tm at 2.69 to 3.07 Å"}, "lowest_mixture_of_other_formulas": [{"formula": "Tm5Os2", "space_group": "C2/c", "share_of_atoms": 0.875, "formation_energy_eV_per_atom": -0.359, "structure_is_by_analogy": true}, {"formula": "Tm", "share_of_atoms": 0.125}], "energy_above_that_mixture_meV_per_atom": -23}, "structure": {"cell": {"a": 7.285, "b": 8.846, "c": 6.202}, "sites": [["Tm", "4c", 0.0406, 0.25, 0.1265], ["Tm", "8d", 0.1739, 0.0626, 0.6679], ["Os", "4c", 0.3831, 0.25, 0.9642]], "relaxed_in": "r²SCAN", "before_relaxation": {"source": "a calculated one from the Materials Project", "space_group": "Pnma", "cell": {"a": 7.299, "b": 8.84, "c": 6.206}, "sites": [["Tm", "4c", 0.0402, 0.25, 0.1261], ["Tm", "8d", 0.1734, 0.0623, 0.668], ["Os", "4c", 0.3827, 0.25, 0.9649]]}}, "notes_on_the_results": {"notes": ["The formation energy is relative to hcp Tm (with weak ferromagnetic 5d moments in r²SCAN; another order or stacking of that metal may lie slightly lower) and hcp Os.", "The relaxed crystal is itself among the listed phases, one from the Materials Project, and the Materials Project or the COD lists a sample in its space group.", "Formation energies here have false steps from one lanthanide to the next. The energy above the hull mostly cancels these steps. These calculations overstate the lanthanides' contraction. In our r²SCAN tests against measured cells, insulators' volumes were typically 2% too large with Pr or Nd and 1 to 2% too small with Dy to Tm, against 0.5% too large with Y, La or Lu.", "No lower state came from starting with parallel spins.", "In r²SCAN the crystal came out without moments, but a metal with much Tm can have a lower state with weak 5d moments, as the element has. Its formation energy, and any height above the hull, would then be slightly too high."]}, "run_times": {"relaxation_and_ground_state": ["The learned potential PET-OMat, first guess at the structure, which DFT may not use (16 atoms): 8 s on 4 vCPUs (Intel Xeon).", "Our DFT code, r²SCAN single point, 2 runs (16 atoms): 16 s (80 k-points, light settings) and 33 s (24 k-points, spin-polarised) on 4 vCPUs (AMD EPYC).", "Our DFT code, r²SCAN single point, 3 runs (16 atoms): from 13 s to 21 s (both of those: 80 k-points, spin-polarised, light settings) on 16 vCPUs (AMD EPYC), summing to 53 s.", "Our DFT code, r²SCAN relaxation (16 atoms, 96 k-points, 6 steps): 24 s on 16 vCPUs (AMD EPYC).", "Our DFT code, r²SCAN single point with band energies (16 atoms, 120 k-points, bands at 135 k-points): 36 s on 16 vCPUs (AMD EPYC)."]}}